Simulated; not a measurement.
{"formula": "CeFe2Cl8", "space_group": "C2/m", "property": "refractive index and optical absorption", "method": {"name": "r²SCAN+U+rVV10 by independent particles, moved to HSE06's gap, without excitons, local fields, phonons or spin–orbit coupling", "program": "dft", "known_error": "We have no test on magnets, and in our tests on 54 other crystals with direct gaps over 1.2 eV, it missed the refractive index measured below the gap by 3% on average."}, "notes": ["Spin–orbit coupling, which is left out, splits a partly filled f shell, and may change the gap and this spectrum markedly.", "HSE06 can hold up moments and open a false gap in a compound that is really a metal, as many with one d electron or a mixed valence are.", "The onsets share the error of HSE06's gap. In our tests on 44 magnetic insulators of 3d metals, HSE06 missed the measured gap, mostly an edge of absorption, by 0.7 eV on average, and was usually too wide.", "The remaining notes are on the crystal's structure and ground state.", "r²SCAN leaves the 4f electron of trivalent Ce at the Fermi level, which can make an insulator a metal. A partly filled 4f shell has several states in r²SCAN, and a calculation can end in one that is up to 0.1 eV per atom above the lowest.", "Beside the open 4f shell of trivalent Ce, Eu or Yb, the gap in r²SCAN+U+rVV10 usually opens at the 4f levels, and was 4 to 8 times too narrow in our tests on five oxides.", "r²SCAN+U+rVV10 can choose the wrong magnetic order, or give one to a crystal that really has none."], "caution": "Some of these results are doubtful; see the notes after them.", "structure": {"cell": {"a": 12.996, "b": 7.384, "c": 6.226, "beta": 93.14}, "sites": [["Ce", "2a", 0, 0, 0], ["Fe", "4i", 0.1881, 0, 0.6298], ["Cl", "4i", 0.1747, 0, 0.2547], ["Cl", "4i", 0.3477, 0, 0.7545], ["Cl", "8j", 0.0874, 0.2398, 0.7448]], "relaxed_in": "r²SCAN+U+rVV10 (U = 2.5 eV on Fe)", "starting_structure": "a calculated one from the Alexandria database"}, "values": {"refractive_index_at_long_wavelengths": 2.54, "electronic_permittivity": 6.46, "refractive_index_at_589_nm": 1.91, "refractive_index_at_589_nm_by_polarisation": {"at 15° from c": 1.83, "along b": 1.92, "at 19° from a": 1.97}, "birefringence_at_long_wavelengths": 1.488, "birefringence_at_589_nm": 0.137, "abbe_number": null, "onset_of_direct_absorption_at_1_per_μm_eV": 0.5, "onset_above_band_gap_eV": 0.09, "onset_of_direct_absorption_at_10_per_μm_eV": 0.65, "direct_absorption_at_589_nm_per_μm": 2.6, "efficiency_of_an_ideal_solar_cell_0.5_μm_thick_by_direct_absorption_percent": 7.6}, "ground_state": {"method": "r²SCAN+U+rVV10", "program": "dft", "energy_above_hull_meV_per_atom": 140, "magnetic_order": "antiferromagnetic"}, "notes_on_the_results": {"notes": ["Every transition is moved up by 0.05 eV, which makes the least direct gap 0.50 eV, as in HSE06. The band gap in HSE06 is 0.41 eV, and without phonons nothing is absorbed between the two.", "The transition across r²SCAN+U+rVV10's least direct gap is weak: its Kane energy 2|p|²/m is 0.02 eV, as a mean over polarisations. No transition at that point up to 3.0 eV higher has a mean Kane energy of 1 eV.", "Some polarisation reaches 1 per μm at 0.50 eV, and each has done so by 1.32 eV. But they don't all reach it at once until 1.66 eV.", "Up to 7 eV, the mean ε₂, smoothed by 0.1 eV, has 5 peaks, of which the lowest in energy and the most prominent are 7.4 at 0.7 eV, 2.3 at 4.2 eV, 1.6 at 5.3 eV and 2.4 at 6.3 eV.", "Light of 589 nm lies above the direct gap, so the index there is the real part of a complex one, which we haven't tested and which can change fast with the wavelength. The mean index doesn't rise from 656 nm to 486, where it is 1.96 and 1.95, so it has no Abbe number.", "Sunlight (AM1.5G) offers 66.9 mA/cm² above the band gap of 0.41 eV, of which a film 500 nm thick on a mirror, with no reflection at its front, absorbs 52.0 by direct transitions. With only the radiative loss of a perfect absorber with that gap, a film's efficiency would be 7.6%.", "In a magnet one shift for all transitions is crude, and those within an ion's own shell, which colour many such crystals, are missing. Local fields would lower the index and the absorption most for light polarised perpendicular to its chains. r²SCAN+U+rVV10 misplaces the f levels of Ce, so the transitions from or to them are unreliable.", "Where absorption is strong near so narrow a direct gap, a small error in that gap changes the index greatly, even at long wavelengths. So the index, the permittivity and any birefringence may be far off."]}, "run_times": {"this_property": ["HSE06 single point with band energies, 2 runs (22 atoms, 18 k-points, bands at 6 k-points, spin-polarised): 13 to 14 min each on 32 vCPUs (Intel Xeon).", "PBEsol+U single point, 2 runs (22 atoms, 4 k-points, spin-polarised): 15 to 16 s each on 4 vCPUs (AMD EPYC).", "PBEsol+U search for the lowest filling of the orbitals (22 atoms, 4 k-points, spin-polarised, light settings): 46 s on 4 vCPUs (AMD EPYC).", "r²SCAN+U+rVV10 single point with independent-particle optics, 2 runs (22 atoms, 72 k-points, spin-polarised): 2.2 min (1 k-point for the optics, 72 empty bands) and 1.9 h (151 empty bands, k·p interpolation between the k-points) on 16 vCPUs (Intel Xeon).", "Together these used 45 vCPU-hours."]}}